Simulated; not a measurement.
{"material": "amorphous SiO₂/largely crystalline HfO₂ with an oxide layer of 50% Po and 50% Zr", "family": "dipole layers between amorphous silica and largely crystalline hafnia", "design": {"dopant": "Zr", "codopant": "Po", "share": 50}, "added_cations_1e14_per_cm2": {"Po": 3.63, "Zr": 3.63}, "method": "Learned potentials made this structure. NEP89 quenched the two films, and PET-MAD relaxed them, and then, with every mass set to 25 u, melted the middle of the stack at 5000 K, held it at 3200 K for 4.5 ps, cooled it to 1400 K in 9 ps and then to 100 K, and relaxed it. r²SCAN at 500 eV (PAW, Γ point, dipole correction) then relaxed it for up to 12 steps, towards 0.12 eV/Å. Atoms tagged 0 stayed where the potentials put them, and those tagged 2 moved as one body. The undoped stacks' and crystalline oxides' values were calculated beforehand in the DFT code, with the same PAW files. A threshold shift is the vacuum step of a blank, which is the same stack with a layer of HfO₂, less this stack's.", "check_against_measurements": "This method missed its check: for six elements, differences between mean shifts were 0.32 V off, where 0.25 was allowed and predicting no change gives 0.44. That supports a large change's direction, and not its size. The other quantities are unchecked. No measured shift was compared for Po. No measured shift was compared for Zr.", "limits": "There is no silicon channel, gate metal or fixed charge, and the layer was put at the interface by hand. The potentials have no explicit long-range electrostatics. PET-MAD's energies favour large dipoles more than r²SCAN's do, so it probably exaggerates differences between layers. The slab's free faces can set its gap. The melt's height is fixed by an assumed volume for each oxide, which the added thickness mostly repeats.", "note": "This is one small glass. Its step scatters from glass to glass by 0.6 to 1.2 V, depending on the layer, so only the mean of many is a prediction. A state's shares are as the DFT code divides it among the atoms, and another division would give other shares.", "zero_of_the_shifts": "The blank only adds HfO₂ to HfO₂, which should shift nothing, yet its vacuum step lies 0.26 ± 0.05 V from that of the stack with no layer, for an unknown cause. So the zero of these shifts is unsure by about that much, and those from the blank were mostly more negative than the measured ones.", "threshold_shift_of_all_cells_V": {"mean": -0.656, "standard_error": 0.065, "cells": 125, "mean_from_the_stack_with_no_layer": -0.385}, "r2SCAN": {"vacuum_step_hafnia_less_silica_eV": -0.331, "slab_gap_eV": 3.168, "highest_filled_state_shares": {"O": 0.95, "Si": 0.0, "Hf": 0.05, "Po": 0.0, "Zr": 0.0}, "lowest_empty_state_shares": {"O": 0.47, "Si": 0.02, "Hf": 0.02, "Po": 0.48, "Zr": 0.02}, "threshold_shift_V": -0.585, "largest_force_left_eV_per_angstrom": 0.302, "dopants": {"Po": {"effective_coordination_number": 3.85, "oxygen_bond_angstrom": 2.093, "share_of_its_oxygens_on_Si": 0.67, "share_of_its_oxygens_on_Hf": 0.27}, "Zr": {"effective_coordination_number": 5.25, "oxygen_bond_angstrom": 2.069, "share_of_its_oxygens_on_Si": 0.25, "share_of_its_oxygens_on_Hf": 0.75}}, "Si_O_Si_bridges": 41, "oxygens_on_one_Si": 14, "O_O_bonds": 0}, "structure_from_the_learned_potentials": {"cell_angstrom": [10.5, 10.5, 30.0], "elements": "O O O O O O O O O O Si O O Si O Si O Si Si Si O O Si O Si Si O O O O O O O O O Si Si Si Si O O O O Si Si Si Si O O O O O O Si O Si Si Si O Si Si O O O Si O O O O O O O O O Hf O O Hf O O O O Hf Hf O Hf Hf O O O O O O O Hf Hf Hf O O O Hf O O O O Hf O O O O O Hf Hf O O O O Hf O O O Hf Hf O O Hf Hf O O O Hf O Hf O O Hf Hf O Hf O Hf O O O Po Zr O Po Po O Po Zr O O O Zr O O O O O O O O O Zr O O", "tags": "111111010110011001101100110001111110100000001100101011010100010101000000212212122222111121121111122112211112221212222211212122112222211111212211111111111111111111111111", "positions_angstrom": [[2.433, 6.997, 12.516], [10.11, 0.894, 16.772], [9.649, 10.21, 11.236], [1.521, 0.24, 10.342], [10.114, 4.333, 10.787], [2.096, 4.858, 11.059], [4.453, 9.65, 7.06], [1.638, 0.21, 13.015], [8.537, 1.467, 6.611], [8.469, 6.543, 11.384], [3.197, 5.673, 11.931], [7.376, 3.233, 5.298], [0.946, 4.693, 7.3], [7.348, 0.904, 14.404], [5.776, 0.083, 10.875], [6.876, 3.673, 9.221], [5.668, 2.308, 6.823], [4.935, 0.27, 12.251], [2.086, 1.029, 11.678], [7.638, 4.477, 6.339], [7.516, 4.606, 10.325], [6.97, 2.115, 9.703], [7.037, 1.801, 6.083], [3.736, 7.984, 9.118], [0.032, 9.783, 16.951], [10.497, 10.309, 9.856], [4.227, 7.091, 6.712], [0.634, 2.072, 6.891], [2.06, 8.692, 7.193], [7.924, 8.77, 12.499], [7.977, 2.42, 14.821], [4.35, 6.084, 10.888], [8.727, 0.233, 13.765], [1.299, 2.446, 11.718], [1.214, 6.18, 14.994], [10.15, 5.696, 7.323], [7.155, 7.501, 11.944], [1.544, 3.213, 7.629], [5.978, 0.838, 9.47], [6.539, 0.26, 5.706], [0.088, 8.867, 9.025], [5.784, 6.479, 8.688], [7.687, 3.846, 7.837], [4.573, 2.698, 7.949], [5.587, 7.486, 14.762], [4.958, 7.167, 9.882], [0.469, 8.68, 7.443], [9.09, 5.178, 6.198], [6.164, 7.871, 10.723], [5.279, 3.87, 8.863], [4.186, 9.397, 12.7], [10.352, 9.984, 6.668], [3.702, 1.29, 11.835], [9.302, 9.578, 12.708], [9.738, 0.863, 8.798], [1.108, 3.653, 10.659], [5.798, 6.813, 7.081], [8.95, 5.366, 10.295], [4.536, 1.378, 8.905], [9.944, 0.983, 7.197], [3.575, 8.362, 7.53], [6.132, 7.074, 13.191], [6.461, 5.6, 6.252], [7.222, 4.657, 16.576], [6.073, 9.755, 6.922], [6.069, 0.814, 13.357], [9.519, 5.755, 8.817], [6.605, 8.215, 6.77], [3.15, 3.108, 7.288], [6.627, 10.364, 8.338], [1.504, 2.949, 9.217], [10.481, 7.232, 6.926], [4.688, 1.277, 22.885], [6.886, 0.506, 15.932], [1.186, 7.998, 24.274], [1.184, 9.252, 22.691], [8.126, 10.402, 18.759], [6.435, 5.413, 23.174], [3.17, 2.734, 20.065], [1.188, 6.526, 22.887], [6.434, 4.039, 24.644], [8.182, 9.254, 22.692], [9.936, 5.415, 23.174], [4.688, 2.746, 24.276], [0.404, 9.929, 18.577], [1.258, 3.633, 20.479], [9.799, 1.351, 18.907], [9.839, 2.677, 20.52], [8.185, 6.529, 22.884], [1.138, 2.217, 18.854], [5.307, 3.01, 15.316], [1.189, 4.001, 22.694], [5.103, 5.983, 15.23], [4.72, 5.229, 19.075], [2.946, 6.504, 19.438], [1.2, 9.322, 20.412], [3.114, 2.302, 17.977], [2.938, 1.599, 24.702], [2.935, 4.04, 24.653], [9.43, 8.113, 20.202], [8.125, 3.773, 20.51], [9.931, 1.6, 24.702], [2.938, 6.85, 24.702], [4.491, 7.386, 20.337], [6.455, 2.768, 20.59], [6.302, 6.495, 19.54], [1.275, 5.024, 18.992], [6.435, 9.29, 24.65], [8.186, 1.282, 22.876], [4.686, 6.529, 22.883], [2.938, 10.27, 21.055], [9.933, 0.164, 23.175], [4.797, 3.812, 20.551], [6.434, 6.848, 24.701], [9.936, 6.85, 24.7], [4.692, 9.253, 22.689], [4.683, 4.001, 22.693], [2.935, 0.164, 23.174], [10.041, 5.103, 21.074], [10.221, 3.942, 16.339], [1.185, 1.277, 22.891], [4.754, 9.36, 20.376], [4.687, 7.998, 24.274], [1.295, 7.331, 20.298], [2.936, 9.291, 24.643], [8.186, 2.748, 24.27], [6.744, 2.778, 16.975], [6.435, 5.246, 21.122], [8.186, 4.006, 22.688], [6.44, 1.597, 24.699], [8.185, 7.998, 24.275], [9.934, 4.042, 24.646], [6.438, 0.161, 23.174], [2.892, 5.089, 21.059], [2.872, 8.816, 19.072], [1.368, 5.3, 16.815], [8.109, 9.563, 20.608], [5.289, 9.384, 18.229], [1.186, 2.75, 24.278], [2.528, 3.701, 16.751], [2.937, 5.412, 23.179], [9.931, 9.291, 24.647], [8.138, 5.399, 19.267], [6.707, 8.173, 20.487], [10.151, 2.531, 14.978], [10.019, 6.395, 19.535], [5.148, 2.622, 18.084], [2.338, 8.834, 13.668], [5.649, 4.441, 14.031], [10.002, 0.076, 20.937], [10.416, 6.052, 13.477], [3.321, 9.084, 17.153], [7.22, 7.393, 17.94], [6.316, 0.043, 21.067], [10.495, 8.607, 13.264], [7.167, 9.37, 17.252], [10.083, 6.322, 17.461], [4.304, 8.426, 15.222], [3.199, 0.532, 17.161], [1.388, 9.239, 16.206], [2.694, 6.761, 17.433], [8.768, 6.314, 14.569], [10.218, 3.994, 13.532], [3.808, 4.663, 13.06], [6.876, 8.014, 15.561], [8.285, 6.334, 16.534], [9.186, 8.915, 16.683], [8.232, 2.605, 18.397]]}, "structure_after_r2SCAN": {"cell_angstrom": [10.5, 10.5, 30.0], "elements": "O O O O O O O O O O Si O O Si O Si O Si Si Si O O Si O Si Si O O O O O O O O O Si Si Si Si O O O O Si Si Si Si O O O O O O Si O Si Si Si O Si Si O O O Si O O O O O O O O O Hf O O Hf O O O O Hf Hf O Hf Hf O O O O O O O Hf Hf Hf O O O Hf O O O O Hf O O O O O Hf Hf O O O O Hf O O O Hf Hf O O Hf Hf O O O Hf O Hf O O Hf Hf O Hf O Hf O O O Po Zr O Po Po O Po Zr O O O Zr O O O O O O O O O Zr O O", "tags": "111111010110011001101100110001111110100000001100101011010100010101000000212212122222111121121111122112211112221212222211212122112222211111212211111111111111111111111111", "positions_angstrom": [[2.458, 6.948, 12.358], [10.316, 0.893, 16.41], [9.652, 10.225, 11.185], [1.545, 0.214, 10.292], [10.174, 4.38, 10.768], [2.211, 4.699, 11.13], [4.453, 9.65, 7.06], [1.624, 0.14, 12.972], [8.537, 1.467, 6.611], [8.456, 6.564, 11.291], [3.284, 5.606, 11.953], [7.376, 3.233, 5.298], [0.946, 4.693, 7.3], [7.411, 0.918, 14.224], [5.777, 0.081, 10.856], [6.876, 3.673, 9.221], [5.668, 2.308, 6.823], [4.918, 0.274, 12.216], [2.069, 0.977, 11.669], [7.638, 4.477, 6.339], [7.558, 4.556, 10.337], [6.972, 2.114, 9.69], [7.037, 1.801, 6.083], [3.736, 7.984, 9.118], [0.225, 9.78, 16.544], [10.516, 10.313, 9.83], [4.227, 7.091, 6.712], [0.634, 2.072, 6.891], [2.06, 8.692, 7.193], [7.867, 8.793, 12.345], [8.059, 2.452, 14.418], [4.39, 6.011, 10.844], [8.766, 0.172, 13.67], [1.215, 2.361, 11.698], [1.254, 6.276, 14.724], [10.15, 5.696, 7.323], [7.13, 7.504, 11.813], [1.544, 3.213, 7.629], [5.978, 0.838, 9.47], [6.539, 0.26, 5.706], [0.088, 8.867, 9.025], [5.784, 6.479, 8.688], [7.687, 3.846, 7.837], [4.573, 2.698, 7.949], [5.594, 7.525, 14.51], [4.93, 7.144, 9.868], [0.469, 8.68, 7.443], [9.09, 5.178, 6.198], [6.128, 7.925, 10.632], [5.279, 3.87, 8.863], [4.21, 9.402, 12.666], [10.352, 9.984, 6.668], [3.678, 1.291, 11.811], [9.274, 9.525, 12.607], [9.738, 0.863, 8.798], [1.133, 3.611, 10.681], [5.798, 6.813, 7.081], [8.966, 5.35, 10.276], [4.536, 1.378, 8.905], [9.944, 0.983, 7.197], [3.575, 8.362, 7.53], [6.139, 6.981, 13.015], [6.461, 5.6, 6.252], [7.188, 4.294, 16.212], [6.073, 9.755, 6.922], [6.076, 0.84, 13.282], [9.519, 5.755, 8.817], [6.605, 8.215, 6.77], [3.15, 3.108, 7.288], [6.627, 10.364, 8.338], [1.504, 2.949, 9.217], [10.481, 7.232, 6.926], [4.864, 1.138, 22.439], [7.057, 0.622, 15.812], [1.361, 7.859, 23.829], [1.359, 9.113, 22.246], [8.318, 10.337, 18.356], [6.61, 5.274, 22.728], [3.254, 2.609, 19.728], [1.364, 6.388, 22.441], [6.61, 3.9, 24.199], [8.358, 9.115, 22.246], [10.111, 5.276, 22.729], [4.863, 2.607, 23.83], [0.626, 9.852, 18.154], [1.421, 3.528, 20.098], [9.955, 1.248, 18.57], [10.013, 2.579, 20.142], [8.361, 6.39, 22.439], [1.269, 2.152, 18.438], [5.212, 2.884, 15.301], [1.364, 3.862, 22.249], [5.426, 6.071, 15.258], [4.873, 5.104, 18.602], [3.173, 6.386, 19.072], [1.36, 9.2, 20.018], [3.156, 2.238, 17.588], [3.113, 1.46, 24.256], [3.111, 3.901, 24.207], [9.731, 8.074, 19.871], [8.299, 3.683, 20.072], [10.106, 1.461, 24.256], [3.113, 6.711, 24.257], [4.758, 7.257, 19.92], [6.662, 2.654, 20.275], [6.471, 6.345, 18.99], [1.469, 4.935, 18.599], [6.61, 9.151, 24.204], [8.362, 1.143, 22.43], [4.861, 6.39, 22.437], [3.117, 10.172, 20.617], [10.109, 0.025, 22.73], [4.97, 3.63, 20.073], [6.61, 6.709, 24.256], [10.111, 6.711, 24.255], [4.867, 9.114, 22.244], [4.858, 3.862, 22.248], [3.111, 0.025, 22.729], [10.169, 4.992, 20.637], [10.139, 4.02, 16.102], [1.36, 1.138, 22.446], [4.918, 9.24, 19.978], [4.863, 7.859, 23.828], [1.529, 7.209, 19.945], [3.111, 9.152, 24.198], [8.361, 2.609, 23.825], [6.716, 2.46, 16.839], [6.654, 5.149, 20.603], [8.361, 3.867, 22.243], [6.616, 1.458, 24.253], [8.36, 7.86, 23.83], [10.11, 3.903, 24.2], [6.613, 0.022, 22.728], [3.092, 4.98, 20.625], [3.053, 8.671, 18.731], [1.552, 5.307, 16.473], [8.296, 9.47, 20.176], [5.426, 9.262, 17.777], [1.361, 2.611, 23.833], [2.503, 3.587, 16.305], [3.112, 5.273, 22.733], [10.106, 9.152, 24.201], [8.372, 5.308, 18.693], [6.988, 8.087, 19.726], [10.182, 2.587, 14.711], [10.28, 6.35, 19.193], [5.185, 2.504, 18.049], [2.36, 8.731, 13.593], [5.787, 4.39, 14.184], [10.18, 0.015, 20.478], [10.381, 6.14, 13.295], [3.54, 9.036, 16.86], [7.33, 7.125, 17.222], [6.484, -0.119, 20.628], [10.417, 8.51, 13.132], [7.415, 9.159, 16.834], [10.35, 6.365, 17.16], [4.125, 8.212, 14.93], [3.358, 0.488, 16.798], [1.571, 9.24, 15.763], [2.896, 6.673, 17.066], [8.755, 6.206, 14.469], [10.337, 4.07, 13.372], [3.972, 4.758, 13.154], [6.665, 8.575, 15.034], [8.574, 5.724, 16.411], [9.372, 8.949, 16.246], [8.346, 2.528, 18.105]]}, "run_times": ["melt and quench of 2 cells with the learned potential PET-MAD, 64 runs (168 atoms): 2,238 to 5,325 s each on 4 vCPUs (AMD EPYC, Intel Xeon).", "r²SCAN relaxation, 127 runs (168 atoms): 553 to 5,381 s each on 16 vCPUs (AMD EPYC, Intel Xeon).", "HSE06 single point, 4 runs (168 atoms): 785 to 1,457 s each on 16 vCPUs (AMD EPYC, Intel Xeon)."]}